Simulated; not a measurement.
{"formula": "Ta4C3N", "space_group": "Pm-3m", "property": "electron–phonon coupling and superconductivity", "method": {"name": "An attempt at harmonic phonons and their coupling to the electrons by linear response in r²SCAN, without spin–orbit coupling", "program": "dft", "known_error": "In our tests, several metals that have been made had an imaginary phonon in PBEsol, and of the 48 that didn't, three had one in r²SCAN."}, "structure": {"cell": {"a": 4.445}, "sites": [["Ta", "1a", 0, 0, 0], ["Ta", "3c", 0, 0.5, 0.5], ["C", "3d", 0.5, 0, 0], ["N", "1b", 0.5, 0.5, 0.5]], "relaxed_in": "r²SCAN", "starting_structure": "an ordered model of a disordered alloy, made by putting other elements into a structure from the Materials Project or the Crystallography Open Database and relaxing it with the learned potential PET-OMat"}, "values": {"electron_phonon_coupling_lambda": null, "superconducting_temperature_K": null}, "ground_state": {"method": "r²SCAN", "program": "dft", "energy_above_hull_meV_per_atom": 81, "magnetic_order": "none"}, "notes_on_the_results": {"notes": ["No value is given. In r²SCAN it has an imaginary harmonic phonon, of 3.4i meV at q = (0.33, 0.33, 0.33) in the reciprocal axes of the cell that is given. The crystal may distort, or be held by its atoms' own motion, or the functional may be wrong. A mode this small can also come from too few k-points. In that phonon, Ta has 82% of the atoms' mean square displacement and N 10%. Of the mean square motion between Ta and its nearest neighbours (C and N), 19% is along the bonds and the rest across them. The run stops at the first phonon past about 2.5i meV, so any that it hadn't reached may be more strongly imaginary. Spin–orbit coupling is left out, which may matter with Ta."]}, "run_times": {"this_property": ["r²SCAN single point, 2 runs (8 atoms): 4 s (5×5×5 k-mesh) and 7 s (11×11×11 k-mesh) on 4 vCPUs (AMD EPYC).", "r²SCAN relaxation (8 atoms, 500 k-points, 4 steps): 8 s on 4 vCPUs (AMD EPYC).", "r²SCAN DFPT electron–phonon coupling with its ground state, Boltzmann resistivity and Eliashberg equations, stopped early after an imaginary phonon (8 atoms, 6×6×6 k-mesh, 3×3×3 q-mesh): 9.2 min on 16 vCPUs (AMD EPYC).", "Together these used 2.5 vCPU-hours."]}}